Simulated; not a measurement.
{"formula": "C8H7KS2", "space_group": "P2_1/c", "property": "effective masses", "method": {"name": "r²SCAN+rVV10 without spin–orbit coupling or phonons, as the bare bands' conductivity masses, averaged over each edge's carriers at 300 K", "program": "The DFT code and BoltzTraP2 26.3.1"}, "notes": ["The layers lie in the bc plane.", "A carrier's mass is the harmonic mean over directions.", "The distance to the next band is the least at one k-point, among the states within 0.1 eV of the edge.", "A density-of-states mass gives the effective density of states at 300 K, and can lie under the conductivity mass where a band isn't parabolic.", "Values are capped at 50 mₑ. A heavier mass is only rough, and the interpolation's noise can make it far too light.", "Coordinates of k are in the reciprocal axes of the conventional cell.", "The remaining notes are on the crystal's structure and ground state.", "The gap in r²SCAN+rVV10 is typically 20 to 30% too narrow, by our tests."], "caution": "Some of these results are doubtful; see the notes after them.", "structure": {"cell": {"a": 11.202, "b": 6.47, "c": 12.502, "beta": 97.04}, "sites": [["K", "4e", 0.0411, 0.1868, 0.3978], ["C", "4e", 0.1712, 0.6809, 0.4263], ["C", "4e", 0.2244, 0.0747, 0.7883], ["C", "4e", 0.2476, 0.513, 0.3913], ["C", "4e", 0.2883, 0.2446, 0.7591], ["C", "4e", 0.3421, 0.0711, 0.962], ["C", "4e", 0.3789, 0.1666, 0.3314], ["C", "4e", 0.4057, 0.2411, 0.9326], ["C", "4e", 0.4455, -0.0208, 0.302], ["H", "4e", 0.1548, 0.491, 0.2308], ["H", "4e", 0.268, 0.1916, 0.1786], ["H", "4e", 0.3633, 0.0016, 0.0409], ["H", "4e", 0.4064, 0.6604, 0.8332], ["H", "4e", 0.4414, -0.039, 0.215], ["H", "4e", 0.478, 0.1957, 0.4888], ["H", "4e", 0.4602, 0.4863, 0.1635], ["S", "4e", 0.0252, 0.6937, 0.3665], ["S", "4e", 0.2276, 0.6565, 0.0251]], "relaxed_in": "r²SCAN+rVV10", "starting_structure": "a measured one from the Crystallography Open Database"}, "values": {"electron_mass_mₑ": 5.3, "electron_masses_by_direction_mₑ": {"at 15° from [101]": 2.8, "at 21° from [10−1]": 7.6, "along b": 14}, "electron_mass_within_layers_mₑ": 5.3, "electron_density_of_states_mass_mₑ": 6.6, "effective_density_of_conduction_states_at_300_K_per_cm3": 4.2e+20, "conduction_bottom_at": "near k = (0, 0.22, 0)", "distance_to_the_next_conduction_band_eV": 0.0, "hole_mass_mₑ": 22, "hole_masses_by_direction_mₑ": {"along c": 16, "along b": 18, "normal to the bc plane": "over 50"}, "hole_mass_within_layers_mₑ": 17, "hole_density_of_states_mass_mₑ": 9.1, "effective_density_of_valence_states_at_300_K_per_cm3": 6.8e+20, "valence_top_at": "zone-boundary point k = (0.5, 0, 0)", "distance_to_the_next_valence_band_eV": 0.0}, "ground_state": {"method": "r²SCAN+rVV10", "program": "dft", "energy_above_hull_meV_per_atom": 136, "magnetic_order": "none"}, "notes_on_the_results": {"notes": ["Holes, whose edge lies at the zone-boundary point k = (0.5, 0, 0): 15.8 mₑ along c, 17.9 along b and 56 normal to the bc plane, with a harmonic mean of 21.9. Within the layers the mass runs from 15.8 mₑ along c to 17.9 along b, with a harmonic mean of 16.8. Their density-of-states mass, with all bands and valleys, is 9.06 mₑ. At the edge's own wavevector, the next band lies 0.09 eV lower. Among the states within 0.1 eV of the edge, that vertical distance falls to zero.", "The remaining notes are on the crystal's structure and ground state.", "Its volume ends 7% smaller than in the measured structure from which it began. The calculation leaves out thermal and zero-point expansion."], "on_the_method": {"known_error": "We have no test on bands as narrow as its electrons' and holes', whose masses depend strongly on the functional, and whose real carriers often hop as small polarons."}}, "run_times": {"this_property": ["r²SCAN+rVV10 single point with band energies, 6 runs (72 atoms, 12 k-points): from 10 s (bands at 1 k-point) to 1.9 min (bands at 320 k-points) on 16 vCPUs (AMD EPYC), summing to 6.4 min.", "BoltzTraP2, band interpolation and Boltzmann transport (72 atoms, 8 bands, 363 irreducible k-points): 3 s on 4 vCPUs (AMD EPYC).", "Together these used 1.7 vCPU-hours."]}}